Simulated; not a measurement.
{"formula": "HfMn12", "space_group": "C2", "property": "Bader charges", "method": {"name": "r²SCAN, with Bader's analysis of the density", "program": "our DFT code", "known_error": "In our tests on over 100 crystals, our DFT code's and VASP's mean charges of an element differed by 0.01 e in the median, and by about 0.3 e at most, in perchlorates, where our DFT code's match a calculation with all the electrons."}, "notes": ["Sites are numbered by element in the order of the structure's list, and are given only where an element's atoms differ by 0.05 e or more.", "A Bader charge is not an oxidation state: in a salt it's usually smaller, and in an alloy it also counts how the atoms share the space.", "Our own script averages the atoms' charges, and gives any maximum of the density on a bond between two like atoms of a non-metal or metalloid to those atoms.", "Electrons between the atoms, as in an electride, count as an atom's unless the density has a maximum there.", "The values leave out spin–orbit coupling.", "The remaining notes are on the crystal's structure and ground state.", "A non-collinear magnetic order, of which none was calculated, may be lower.", "r²SCAN can give a metal moments that are too large, or that the real one lacks, and can choose the wrong order.", "r²SCAN's large moments on Mn made several metals' volumes over 5% too large in our tests."], "caution": "The crystal's structure or ground state is in some doubt; see the notes after the results.", "structure": {"cell": {"a": 12.37, "b": 4.912, "c": 8.822, "beta": 134.24}, "sites": [["Hf", "2a", 0, 0, 0], ["Mn", "4c", 0.001, 0.5056, 0.2055], ["Mn", "4c", 0.0023, 0.0097, 0.3563], ["Mn", "4c", 0.1439, 0.5364, 0.6447], ["Mn", "4c", 0.216, 0.5423, 0.2176], ["Mn", "4c", 0.2436, 0.8243, 0.9982], ["Mn", "4c", 0.2455, 0.7807, 0.4955]], "relaxed_in": "r²SCAN", "starting_structure": "a calculated one from the Alexandria database"}, "values": {"mean_charges_e": {"Hf": 1.42, "Mn": -0.12}, "charges_of_unlike_sites_e": {"Mn1": -0.16, "Mn2": 0.08, "Mn3": 0.09, "Mn4": -0.23, "Mn5": -0.27, "Mn6": -0.22}, "mean_basin_volumes_Å3": {"Hf": 16.4, "Mn": 14.6}}, "ground_state": {"method": "r²SCAN", "program": "our DFT code", "energy_above_hull_meV_per_atom": 70, "magnetic_order": "antiferromagnetic", "kind_of_order_is_decided_in_this_method": false}, "notes_on_the_results": {"notes": ["The remaining notes are on the crystal's structure and ground state.", "The crystal's relaxation began in space group I4/mmm with 13 atoms in the primitive cell, and didn't keep that symmetry.", "The magnetic order is undecided, since the lowest states are too close to rank with confidence."]}, "run_times": {"this_property": ["Our DFT code, r²SCAN single point with Bader charges (13 atoms, 500 k-points, spin-polarised): 3.2 min on 16 vCPUs (AMD EPYC)."]}}